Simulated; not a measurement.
{"formula": "Mg6AuGa2", "space_group": "Immm", "property": "optical response and colour of a metal", "method": {"name": "r²SCAN", "program": "dft", "known_error": "In our tests on 21 metals, its reflectance near 633 nm missed the measured one by 4 percentage points in the median, but by 19 to 28 in copper, TiN and AuAl₂, and in an earlier test by 38 in VN."}, "notes": ["The spectrum is that of independent particles, without local fields or spin–orbit coupling. The free electrons' damping isn't calculated, but taken as 0.1 eV. The transitions between bands are smeared by 0.1 eV, and their lifetimes, which would smooth peaks and dips, are left out.", "A reflectance is a flat surface's at normal incidence, and the colour is that of its mirror reflection in daylight. They and ε are means over polarisations. The film is free-standing and has that mean ε, and the sunlight is AM1.5G. The sphere is far smaller than the wavelength, and a value for a range is a mean over photon energy. The dip is the lowest clear local minimum from 390 to 750 nm, and its place is only rough.", "The lowest plasmon is taken as the first energy at which ε₁ rises through zero with an ε₂ under 2, or under 5 if that zero is sharp. The strongest peak of energy loss can lie far higher. Over 8 eV ε₁ often grazes zero, so the plasmon can be many eV wide, and another zero could have counted. Its energy hasn't been tested against measurement."], "caution": "The crystal's structure or ground state is in some doubt; see the notes after the results.", "structure": {"cell": {"a": 4.577, "b": 6.429, "c": 13.561}, "sites": [["Mg", "4g", 0, 0.2456, 0], ["Mg", "8l", 0, 0.2489, 0.3341], ["Au", "2b", 0, 0.5, 0.5], ["Ga", "4j", 0.5, 0, 0.3336]], "relaxed_in": "r²SCAN", "starting_structure": "a calculated one from the Alexandria database"}, "values": {"unscreened_plasma_energy_of_free_electrons_eV": 4.67, "least_unscreened_plasma_energy_over_polarisations_eV": 4.33, "polarisation_of_plasmon_and_onset": "along a", "lowest_plasmon_eV": 10.76, "interband_onset_eV": null, "reflectance_percent": {"450 nm": 59, "550 nm": 43, "633 nm": 70, "650 nm": 73}, "permittivity_at_633_nm": {"ε1": -9.1, "ε2": 6.8}, "dip_in_reflectance": {"wavelength_nm": 540, "reflectance_percent": 43}, "interband_ε2": {"0.5 eV": 122, "0.75 eV": 73, "1 eV": 41, "1.25 eV": 27, "1.5 eV": 17, "2 eV": 6.2, "3 eV": 13, "5 eV": 3.0}, "plasmonic_quality_−ε1/ε2_at_633_nm": 1.4, "colour_CIELAB": {"L*": 76, "a*": 17, "b*": -9, "C*": 19}, "sunlight_absorbed_by_an_opaque_piece_percent": 29, "daylight_through_a_10_nm_film_percent": 42, "width_of_hyperbolic_range_eV": 0.0, "absorption_of_a_small_sphere_in_water_um2_per_um3": {"400 to 700 nm": 19, "700 to 1350 nm": 3.4}, "mean_interband_ε2_from_800_to_2500_nm": 50}, "ground_state": {"method": "r²SCAN", "program": "dft", "energy_above_hull_meV_per_atom": 69, "magnetic_order": "none"}, "notes_on_the_results": {"notes": ["The free electrons' plasma energy is 4.67 eV (5.1 along a, 4.5 along b and 4.3 along c). The plasmon is given for light polarised along a, where the crystal conducts best. That polarisation's ε₁ first rises through zero at 2.11 eV, but with an ε₂ of 5.5 that is too damped to count as a plasmon. The lowest zero that is sharp, or has little loss, is the plasmon at 10.76 eV.", "Up to 8 eV, the mean ε₂ of the transitions between bands has a local peak of 19 at 2.6 eV. For light polarised along a, the ε₂ of the transitions between bands is already over 1 at 0.3 eV, the lowest energy that is looked at, so no onset is given. A clear window, in which it stays under 1 just above the plasmon, is looked for only where the plasmon lies under 5 eV.", "At 633 nm, by axis, ε is −5.8 + 6.2i along a, −9.8 + 7.2i along b and −12 + 6.9i along c. Depending on the polarisation, it reflects 61% along a, 72% along b and 77% along c, a contrast of 16 points.", "Between 0.5 and 5 eV, a small sphere of it in water absorbs with its most prominent peak at 2.08 eV, where its cross-section for each volume is 29 μm² per μm³ and ε is −1.4 + 5.4i for the polarisation that absorbs most. By 5 eV that cross-section has risen further, to 179. The sphere's plasmon needs ε₁ near −3.5 and a small ε₂.", "From 2.12 eV to 2.54 eV, ε₁ is negative for one polarisation and positive for another. But to count as hyperbolic it has to be larger in size than ε₂ in both, and no such range is 0.05 eV wide. Within that stretch it comes nearest at 2.20 eV, where ε is 3.9 + 6.5i along a, −3.4 + 11i along b and −3.9 + 6.4i along c.", "The remaining notes are on the crystal's structure and ground state.", "Another structure of this formula, one from Alexandria in space group P-62m, lies 62 meV per atom below the crystal."]}, "run_times": {"this_property": ["r²SCAN single point with independent-particle optics (9 atoms, 320 k-points, 160-point k-mesh for the optics, 111 bands, k·p interpolation between the k-points): 3.8 min on 4 vCPUs (Intel Xeon)."]}}